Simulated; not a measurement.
{"formula": "Fr2LiPS4", "space_group": "Fddd", "property": "electric field gradients and quadrupole couplings", "method": {"name": "r²SCAN+rVV10", "program": "dft", "known_error": "In our tests on 74 crystals, 83 quadrupole couplings of various elements lay typically 10% from the measured ones, and within 25% four times in five, though small ones can be far off."}, "notes": ["The gradients are for atoms at rest. Vzz is the tensor's principal value of largest size. A coupling is the size of eQVzz/h, for the isotope's tabulated quadrupole moment Q (Stone, IAEA, INDC(NDS)-0833, 2021).", "We haven't compared a gradient at Fr with measurement, so the known error doesn't cover it.", "The values leave out spin–orbit coupling.", "The remaining notes are on the crystal's structure and ground state.", "Nearly all the compounds of Fr from which the hull is built are copies of like elements' compounds, so a missing competing phase is likelier than usual.", "The gap in r²SCAN+rVV10 is typically 20 to 30% too narrow, by our tests."], "structure": {"origin_choice": 2, "cell": {"a": 5.835, "b": 13.559, "c": 24.576}, "sites": [["Fr", "16g", 0.125, 0.125, 0.3006], ["Li", "8a", 0.125, 0.125, 0.125], ["P", "8b", 0.125, 0.125, 0.625], ["S", "32h", 0.0821, 0.2888, 0.8271]], "relaxed_in": "r²SCAN+rVV10", "starting_structure": "a guess, made by putting other elements into another crystal's structure, with its cell estimated from like compounds, by learned potentials and a fit to DFT's volumes"}, "values": {"sites": {"Fr": {"Vzz_1e21_V_per_m2": 25.2, "asymmetry": 0.77}, "Li": {"Vzz_1e21_V_per_m2": -0.017, "asymmetry": 0.12, "Vzz_axis": "along a", "isotope": "7Li", "quadrupole_coupling_size_MHz": 0.016, "highest_NQR_line_MHz": 0.008}, "P": {"Vzz_1e21_V_per_m2": 0.115, "asymmetry": 0.61}, "S": {"Vzz_1e21_V_per_m2": 19.0, "asymmetry": 0.03, "isotope": "33S", "quadrupole_coupling_size_MHz": 31.9, "highest_NQR_line_MHz": 15.9}}}, "ground_state": {"method": "r²SCAN+rVV10", "program": "dft", "energy_above_hull_meV_per_atom": 0, "magnetic_order": "none"}, "run_times": {"this_property": ["r²SCAN+rVV10 single point with electric field gradients (16 atoms, 80 k-points): 18 s on 16 vCPUs (Intel Xeon)."]}}